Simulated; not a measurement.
{"formula": "InAlAs2", "space_group": "I-42d", "property": "point defect", "of": {"defect": "In on Al's site"}, "method": {"name": "r²SCAN+rVV10 supercell at one k-point, searched from several starting structures in PBEsol, corrected for its size, and set against HSE06's band edges", "program": "VASP 6.6.1, with our DFT code for the band edges and the permittivity, and pydefect 0.10.1 for the correction", "known_error": "This sort of defect wasn't checked systematically, but donors' levels deeper than 0.1 eV were 0.4 eV from measured ones on average, and anion vacancies' 0.6 eV; formation energies were 0.5 eV off for Schottky and Frenkel pairs, nearly all in halides, and a like calculation of neutral oxygen vacancies was 0.8 eV off."}, "notes": ["Charges from +2 to −2 were calculated, in a supercell of 48 atoms whose images lie 11.0 Å apart. There, at one mean-value k-point, away from Γ, VASP relaxed 14 defect structures with PBEsol, and then, with r²SCAN+rVV10, the best at each charge that the defect held. A relaxation stops, often at its first step in the second functional, once it is predicted to gain under 4 meV more in the first or 8 meV in the second, and that gain is counted. One that runs out of steps may have up to 50 meV left. The size correction (after Kumagai and Oba) uses a static permittivity of 12.2 to 12.3 by axis.", "An electron that might trap itself beside it wasn't sought. Only the nearest neighbours are listed, so longer bonds may be left out.", "The remaining notes are on the crystal's structure and ground state.", "The gap in r²SCAN+rVV10 is typically 20 to 30% too narrow, by our tests."], "caution": "Some of these results are doubtful; see the notes after them.", "values": {"host_band_gap_eV": 1.64, "stable_charges": [0], "transition_levels": [], "formation_energy_with_fermi_level_at_valence_band_top_eV": {"0": 0.1}, "formation_energy_with_fermi_level_in_mid_gap_eV": 0.1, "growth_for_these_energies": {"favours_the_defect": "most", "chemical_potentials_from_elements_at_0_K_eV": {"In": 0.0, "Al": -0.5}, "in_equilibrium_with": ["solid InAs from the Materials Project"]}}, "structure": {"cell": {"a": 5.871, "c": 11.689}, "sites": [["In", "4a", 0, 0, 0], ["Al", "4b", 0, 0, 0.5], ["As", "8d", 0.2761, 0.25, 0.125]], "relaxed_in": "r²SCAN+rVV10", "starting_structure": "a calculated one from the Alexandria database"}, "ground_state": {"method": "r²SCAN+rVV10", "program": "our DFT code", "energy_above_hull_meV_per_atom": 0, "magnetic_order": "none"}, "notes_on_the_results": {"notes": ["Aligned by the mean electrostatic potential, HSE06's valence-band top lies 0.19 eV below r²SCAN+rVV10's, and its conduction-band bottom 0.11 eV above r²SCAN+rVV10's, whose gap is 1.34 eV with the supercell's settings. Unless it is said below, a deep level stays put while those edges move, so its depth changes by that edge's shift.", "The defect is neutral at every Fermi level, with no level in the gap.", "At a charge of 0, it has 4 As at 2.61 Å, where Al had 4 As at 2.45 Å.", "With the Fermi level at the valence-band top, the formation energy is 1.67 eV at a charge of +2 and 5.34 eV at −2. By these runs those charges are never stable, and in a larger cell the defect may not keep them.", "The remaining notes are on the crystal's structure and ground state.", "An estimate puts this formula's other structure higher. It rests on a stored DFT result in our DFT code's r²SCAN, shifted by a fit to the scale of our DFT code's r²SCAN+rVV10. Only the shift depends on a structure that a learned potential relaxed."]}, "run_times": {"this_property": ["Our DFT code, r²SCAN single point, 2 runs (8 atoms): 7 s (75 k-points) and 9 s (200 k-points) on 4 vCPUs (AMD EPYC).", "Our DFT code, r²SCAN single point with band energies, 3 runs (8 atoms): from 5 s (5×5×5 k-mesh, bands at 4 k-points) to 12 s (75 k-points, bands at 49 k-points) on 4 vCPUs (AMD EPYC), summing to 26 s.", "Our DFT code, HSE06 single point with band energies (8 atoms, 75 k-points, bands at 3 k-points): 39 s on 16 vCPUs (AMD EPYC).", "Our DFT code, r²SCAN DFPT Γ-point phonons, permittivity and Born charges with their ground state (8 atoms, 147 k-points, 8×8×8 k-mesh for the density and further k-points of its own for the field's response): 49 s on 16 vCPUs (AMD EPYC).", "pydefect, finite-size charge corrections, 14 runs: 2 to 3 s each on 4 vCPUs (Intel Xeon), summing to 29 s.", "Its runs, timed or not, include those on the perfect crystal, and any on an element, but not those behind its hull of competing phases."]}}